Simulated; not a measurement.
{"formula": "Sc2NiSi2", "space_group": "P4/mbm", "property": "relaxed structure and formation energy", "method": {"name": "r²SCAN", "program": "dft", "known_error": "On alloys and other crystals with few anions or none in our tests, it missed measured formation enthalpies by 0.05 eV per atom and volumes by 1.5% on average. Its competing phases and elements may have used any of our builds. Put on one zero, their energies agreed within 0.13 meV per atom in nine of ten, but about one magnetic run in fifty ended in another state."}, "notes": ["A learned potential took the relaxation's first steps, and DFT finished it. No distortion of lower symmetry was looked for, except any that an order of spins or orbitals brings, so the crystal may be unstable against one.", "The hull is built from a list of measured and predicted phases of these elements, in the same method. Most of those were relaxed by a learned potential and then loosely by DFT, which in a few left the potential's cell as it was.", "In our tests the cohesive energies of 22 transition metals missed by 0.4 eV per atom on average, and a compound carries its elements' errors in proportion.", "The states at the Fermi level are averaged over about 0.1 eV.", "The formation energy is relative to hcp Sc (ferromagnetic in r²SCAN, unlike the real metal; the moments lower that metal by about 40 meV per Sc atom), ferromagnetic fcc Ni and diamond Si."], "values": {"formation_energy_eV_per_atom": -0.816, "energy_above_hull_meV_per_atom": 82, "cohesive_energy_eV_per_atom": 5.22, "band_gap_eV": 0.0, "states_at_fermi_level_per_eV_per_atom": 0.41, "unenhanced_sommerfeld_coefficient_mJ_per_K2_per_mol_of_atoms": 0.98, "density_g_per_cm3": 4.28, "volume_Å3_per_atom": 15.88, "magnetic_order": "none", "dimensions_of_bonding": 3, "is_polar": false, "nearest_neighbours_Å": {"Ni–Si": 2.36, "Sc–Si": 2.67}, "neighbours": {"Sc": "6 Si (2 at 2.67 and 4 at 2.85 Å), 5 Sc (1 at 2.96 and 4 at 3.21 Å) and 4 Ni at 3.10 Å", "Ni": "4 Si at 2.36 Å and 8 Sc at 3.10 Å [cuboctahedron]", "Si": "2 Ni at 2.36 Å, 1 Si at 2.43 Å and 6 Sc (2 at 2.67 and 4 at 2.85 Å)"}, "lowest_mixture_of_other_formulas": [{"formula": "Sc3Ni2Si3", "space_group": "Cmcm", "share_of_atoms": 0.533, "formation_energy_eV_per_atom": -0.904, "structure_is_from": "the Materials Project"}, {"formula": "Sc3NiSi3", "space_group": "C2/m", "share_of_atoms": 0.467, "formation_energy_eV_per_atom": -0.89, "structure_is_from": "the Materials Project"}], "energy_above_that_mixture_meV_per_atom": 82}, "structure": {"cell": {"a": 6.126, "c": 4.23}, "sites": [["Sc", "4g", 0.1706, 0.6706, 0], ["Ni", "2b", 0, 0, 0.5], ["Si", "4h", 0.3596, 0.8596, 0.5]], "relaxed_in": "r²SCAN", "before_relaxation": {"source": "a calculated one from the Alexandria database", "space_group": "P4/mbm", "cell": {"a": 6.163, "c": 4.236}, "sites": [["Sc", "4g", 0.1705, 0.6705, 0], ["Ni", "2b", 0, 0, 0.5], ["Si", "4h", 0.3598, 0.8598, 0.5]]}}, "notes_on_the_results": {"notes": ["Another structure of this formula, one built by analogy with a form of Sc₂FeSi₂, in space group C2/m, lies 78 meV per atom below the crystal. That structure has a formation energy of −0.894 eV per atom and 16.1 Å³ per atom, and is listed with 10 atoms in its primitive cell. On its own mesh of k-points, that structure's gap is zero in r²SCAN.", "No lower state came from starting with parallel or opposed spins."]}, "run_times": {"relaxation_and_ground_state": ["The learned potential PET-OMat, first guess at the structure, which DFT may not use (10 atoms): 10 s on 4 vCPUs (AMD EPYC).", "r²SCAN single point, 9 runs: from 6 s (10 atoms, 192 k-points, light settings) to 28 s (20 atoms, 96 k-points, spin-polarised, light settings) on 4 vCPUs, summing to 2.0 min.", "r²SCAN single point, 2 runs (20 atoms, 96 k-points, spin-polarised, light settings): 9 to 12 s each on 16 vCPUs (AMD EPYC).", "r²SCAN relaxation (10 atoms, 216 k-points, 6 steps): 16 s on 4 vCPUs (Intel Xeon).", "r²SCAN single point with band energies (10 atoms, 300 k-points, bands at 153 k-points): 6 s on 16 vCPUs (AMD EPYC).", "Together these used 17 vCPU-minutes."]}}